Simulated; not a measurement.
{"formula": "Sr2MgSi2O7", "space_group": "P-42_1m", "property": "surface energy and band edges", "of": {"face": "(1 0 0)", "termination": "O, with Sr at 1.16 Å beneath it as cut"}, "method": {"name": "r²SCAN on a slab, with HSE06 for the band edges that are marked so", "program": "dft", "known_error": "In our tests on ten faces, ionisation energies were on average 0.4 eV off in HSE06 and 0.8 in r²SCAN, and up to 1.1 and 1.7 too low (MgO), and seven faces' affinities 0.3 and 0.4 eV off on average, and up to 0.9 and 1.2; the surface energy is untested."}, "notes": ["The band edges are the crystal's own, and leave out the face's states in the gap.", "The cut isn't flat, but goes round some atoms.", "The cut breaks 14.5 Sr–O (2.55 to 2.57 Å) and 4.8 Mg–O (1.94 Å) bonds per nm², for the two new faces together.", "The slab is bare and stoichiometric. A learned potential (PET-OMat) chose its cut and starting positions, from which r²SCAN relaxed it, with its middle held. A reconstruction may have been missed.", "The remaining notes are on the crystal's structure and ground state.", "The gap in r²SCAN is typically 20 to 30% too narrow, by our tests."], "caution": "The crystal's structure or ground state is in some doubt; see the notes after the results.", "structure": {"cell": {"a": 8.013, "c": 5.163}, "sites": [["Sr", "4e", 0.1653, 0.6653, 0.492], ["Mg", "2a", 0, 0, 0], ["Si", "4e", 0.3613, 0.8613, 0.0561], ["O", "2c", 0, 0.5, 0.8369], ["O", "4e", 0.3601, 0.8601, 0.7454], ["O", "8f", 0.0794, 0.1899, 0.8019]], "relaxed_in": "r²SCAN", "starting_structure": "a measured one from the Crystallography Open Database", "slab": {"atoms": 72, "thickness_A": 24.0, "surface_cell": {"a": 5.16, "b": 8.01, "gamma": 90.0}}}, "values": {"surface_energy_J_per_m2": 1.46, "ionisation_energy_eV": 7.35, "electron_affinity_eV": 2.09, "ionisation_energy_hse06_eV": 8.16, "electron_affinity_hse06_eV": 1.84, "gap_at_face_eV": 3.79, "filled_surface_states_above_valence_top_eV": 1.21, "empty_surface_states_below_conduction_bottom_eV": 0.25, "tensile_surface_stress_averaged_over_directions_N_per_m": 0.6, "outer_atoms_move_out_from_slab_middle_A": {"O": -0.15}}, "ground_state": {"method": "r²SCAN", "program": "dft", "energy_above_hull_meV_per_atom": 0, "magnetic_order": "none"}, "notes_on_the_results": {"notes": ["The remaining notes are on the crystal's structure and ground state.", "Learned potentials relaxed some other structures of this formula and put them higher, and DFT didn't calculate them, so one may still be lower."]}, "run_times": {"this_property": ["The learned potential PET-OMat, first guess at the structure, which DFT may not use (24 atoms): 13 s on 4 vCPUs (AMD EPYC).", "The learned potential PET-OMat, screening and relaxations of candidate slabs, 3 runs (at most 128 atoms): from 3.6 min (1 face) to 13 min (12 faces) on 16 vCPUs (AMD EPYC), summing to 22 min.", "r²SCAN relaxation in a fixed cell, 5 runs (cell with vacuum): from 23 s (72 atoms, 4 k-points, 4 steps) to 97 s (120 atoms, 4 k-points, 8 steps) on 16 vCPUs (AMD EPYC), summing to 4.8 min.", "r²SCAN relaxation in a fixed cell (48 atoms, 4 k-points, cell with vacuum, 4 steps): 52 s on 4 vCPUs (Intel Xeon 6975P-C).", "r²SCAN single point, 5 runs (cell with vacuum): from 17 s (72 atoms, 9 k-points) to 83 s (120 atoms, 9 k-points) on 16 vCPUs (AMD EPYC), summing to 3.5 min.", "r²SCAN single point, 6 runs: from 8 s (24 atoms, 45 k-points) to 60 s (48 atoms, 6 k-points, cell with vacuum) on 4 vCPUs, summing to 2.6 min.", "r²SCAN single point with band energies, 3 runs (cell with vacuum): from 33 s (72 atoms, 9 k-points, bands at 10 k-points) to 3.1 min (120 atoms, 9 k-points, bands at 14 k-points) on 16 vCPUs (AMD EPYC), summing to 5.1 min.", "r²SCAN single point with band energies, 2 runs (24 atoms, bands at 1 k-point): 11 s (16 k-points) and 16 s (36 k-points) on 4 vCPUs (AMD EPYC).", "HSE06 single point (24 atoms, 16 k-points): 25 s on 16 vCPUs (Intel Xeon).", "HSE06 single point, 2 runs (48 atoms, cell with vacuum): 8.7 min (4 k-points) and 11 min (6 k-points) on 16 vCPUs (AMD EPYC).", "Together these used 15 vCPU-hours.", "These runs were for 3 cuts of its faces together."]}}